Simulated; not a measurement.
{"formula": "UMoO6", "space_group": "P2_1/c", "property": "elastic stiffness", "method": {"name": "r²SCAN, from the stresses under strains of about 1% with the atoms relaxed, at 0 K", "program": "dft", "known_error": "In our tests of r²SCAN on semiconductors and insulators without moments, the bulk modulus was typically 6% from the measured one (167 crystals), and the shear modulus 4%, mostly too high (57)."}, "notes": ["The constants are the independent ones, in Voigt's notation, with x along a and y in the plane of a and b.", "The first three moduli are a polycrystal's, as Hill's means of Reuss's and Voigt's bounds, and they give the sound speeds and the Debye temperature. The hydrostatic bulk modulus is a single crystal's, in the limit of zero pressure. The minimum conductivity is Cahill's estimate of what vibrations alone would carry in the same solid fully disordered, at high temperature, and isn't the crystal's.", "An elastically stable crystal can still have unstable vibrations.", "The values leave out spin–orbit coupling.", "The remaining notes are on the crystal's structure and ground state.", "Where empty 5f levels set the gap, that in r²SCAN can be far narrower than a hybrid functional's, and we haven't tested it against measurement.", "With spin–orbit coupling a gap in r²SCAN is usually too narrow, so it needn't be nearer the real one than the gap without."], "caution": "Some of these results are doubtful; see the notes after them.", "structure": {"cell": {"a": 7.235, "b": 5.591, "c": 13.608, "beta": 104.83}, "sites": [["U", "4e", 0.1661, 0.179, 0.3515], ["Mo", "4e", 0.2896, 0.5882, 0.6046], ["O", "4e", 0.073, 0.0536, 0.7789], ["O", "4e", 0.1308, 0.6732, 0.1071], ["O", "4e", 0.2017, 0.1036, -0.0004], ["O", "4e", 0.2441, 0.5926, 0.9162], ["O", "4e", 0.3001, 0.075, 0.2163], ["O", "4e", 0.4772, 0.1874, 0.8923]], "relaxed_in": "r²SCAN", "starting_structure": "a calculated one from the Materials Project"}, "values": {"bulk_modulus_GPa": 18.2, "shear_modulus_GPa": 19.4, "young_modulus_GPa": 43.0, "poisson_ratio": 0.11, "elastically_stable": true, "elastic_constants_GPa": {"C11": 101, "C12": 2.9, "C13": 12.0, "C22": 16.5, "C23": 4.9, "C33": 53.1, "C44": 22.7, "C55": 31.0, "C66": 11.1, "C15": -5.0, "C25": 4.9, "C35": -6.4, "C46": -1.0}, "density_g_per_cm3": 5.37, "hydrostatic_bulk_modulus_GPa": 13.2, "bulk_modulus_bounds_GPa": [13.2, 23.3], "shear_modulus_bounds_GPa": [15.8, 23.0], "universal_anisotropy_index": 3.0, "bulk_over_shear_modulus": 0.94, "young_moduli_along_x_y_z_GPa": [97.3, 15.0, 48.6], "linear_compressibilities_along_x_y_z_per_TPa": [6.63, 57.8, 11.3], "longitudinal_sound_speed_km_per_s": 2.87, "transverse_sound_speed_km_per_s": 1.9, "mean_sound_speed_km_per_s": 2.08, "debye_temperature_K": 243, "minimum_lattice_thermal_conductivity_W_per_m_K": 0.57}, "ground_state": {"method": "r²SCAN", "program": "dft", "energy_above_hull_meV_per_atom": 0, "magnetic_order": "none"}, "notes_on_the_results": {"notes": ["The crystal is so anisotropic that its polycrystal's moduli are only a rough guide."]}, "run_times": {"this_property": ["r²SCAN relaxation in a fixed cell for the elastic constants (32 atoms, 36 k-points, 7 steps): 14 s on one H100 GPU.", "r²SCAN relaxation in a fixed cell for the elastic constants, 8 runs (32 atoms, 36 k-points): from 3.5 min (7 steps) to 7.6 min (9 steps) on 4 vCPUs, summing to 41 min.", "Together these used 2.7 vCPU-hours and 14 s of an H100."]}}